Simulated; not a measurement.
{"formula": "Ga2GeCl8", "space_group": "C2/m", "property": "band gap", "method": {"name": "HSE06, without phonons or spin–orbit coupling, but for the values that name the coupling", "program": "dft"}, "notes": ["HSE06's band edges were sought on its k-mesh, at points where the ground state's bands lie at or near their edges, and where its own levels pointed to a narrower gap. So a place that symmetry doesn't fix is usually taken from those bands, and is only rough.", "Coordinates of k are in the reciprocal axes of the conventional cell."], "caution": "The crystal's structure or ground state is in some doubt; see the notes after the results.", "structure": {"cell": {"a": 12.799, "b": 7.609, "c": 6.121, "beta": 95.87}, "sites": [["Ga", "4i", 0.1861, 0, 0.6349], ["Ge", "2a", 0, 0, 0], ["Cl", "4i", 0.1776, 0, 0.2727], ["Cl", "4i", 0.3479, 0, 0.7584], ["Cl", "8j", 0.0956, 0.2247, 0.7473]], "relaxed_in": "r²SCAN+rVV10", "starting_structure": "a calculated one from the Open Quantum Materials Database"}, "values": {"band_gap_eV": 4.58, "gap_type": "indirect", "valence_top_at": "zone-boundary point k = (1, 0, −0.5)", "conduction_bottom_at": "near k = (0.05, 0, 0.25)", "least_direct_gap_eV": 4.81, "least_direct_gap_at": "zone-boundary point k = (1, 0, −0.5)", "band_gap_with_spin_orbit_eV": 4.57}, "ground_state": {"method": "r²SCAN+rVV10", "program": "dft", "energy_above_hull_meV_per_atom": 14, "band_gap_eV": 3.84, "magnetic_order": "none"}, "notes_on_the_results": {"notes": ["The gap with spin–orbit coupling is HSE06's, less the 0.01 eV that the coupling takes from the gap in r²SCAN on this structure.", "The remaining notes are on the crystal's structure and ground state.", "The crystal's relaxation moved far from the starting structure.", "The crystal lies 14 meV per atom above another structure of this formula, one built by analogy with a form of Ga₂SnCl₈, in space group C2/c."], "on_the_method": {"known_error": "In our tests on ten ionic halides to which it gave 4 to 6 eV, HSE06 was 1.1 to 2.6 eV narrower than the measured band gap."}}, "run_times": {"this_property": ["HSE06 single point with band energies (11 atoms, 3×3×3 k-mesh, bands at 6 k-points): 13 s on 16 vCPUs (AMD EPYC).", "r²SCAN single point, 2 runs (11 atoms): 9 s (30 k-points) and 19 s (126 k-points) on 4 vCPUs (Intel Xeon).", "r²SCAN single point with band energies (11 atoms, 30 k-points, bands at 78 k-points): 6 s on 16 vCPUs (AMD EPYC).", "r²SCAN single point with band energies, 2 runs (11 atoms, 30 k-points, bands at 45 k-points): 12 to 29 s each on 4 vCPUs (Intel Xeon).", "r²SCAN+SOC single point with band energies (11 atoms, 30 k-points, with a search for the band edges over many further k-points): 8 s on 16 vCPUs (AMD EPYC).", "Together these used 12 vCPU-minutes.", "Of these, the runs added for a study of the band edges with spin–orbit coupling (methods run: r²SCAN, r²SCAN+SOC) used 8.3 vCPU-minutes.", "A calculation may also rest on runs that weren't added for it."]}}